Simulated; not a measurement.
{"formula": "SbO(AsO4)", "space_group": "P2_12_12_1", "property": "point defect", "of": {"defect": "Mo on As's site"}, "method": {"name": "DD-RSH-CAM supercell at one k-point, with the atoms held where r²SCAN left them after a search in PBEsol, and corrected for its size", "program": "VASP 6.6.1, with our DFT code for the band gap and the permittivities, and pydefect 0.10.1 for the correction", "known_error": "Seventeen donors' levels were 0.19 eV from measured ones on average, but the six deeper than 0.1 eV were 0.4 off and the worst 1.7."}, "notes": ["Charges from +1 to −1 were calculated, in a supercell of 56 atoms whose images lie 9.8 Å apart. There, at one mean-value k-point, away from Γ, VASP relaxed twelve defect structures with PBEsol, and then, with r²SCAN, the best at each charge that the defect held. A relaxation stops, often at its first step in the second functional, once it is predicted to gain under 4 meV more in the first or 8 meV in the second, and that gain is counted. One that runs out of steps may have up to 50 meV left. The size correction (after Kumagai and Oba) uses a static permittivity of 6.5 to 8.4 by axis.", "Only the nearest neighbours are listed, so longer bonds may be left out.", "In our tests on nine oxides of Zn, Cd or main-group metals, DD-RSH-CAM's gap was always wider than the measured one, by 0.7 eV on average. So this gap may be too wide, and levels may lie nearer one edge or both than is given.", "The remaining notes are on the crystal's structure and ground state.", "The gap in r²SCAN is typically 20 to 30% too narrow, by our tests."], "caution": "Some of these results are doubtful; see the notes after them.", "values": {"host_band_gap_eV": 6.3, "stable_charges": [1, 0], "further_charges_may_be_stable": true, "transition_levels": [{"charges": "+1/0", "above_valence_band_eV": 4.6, "below_conduction_band_eV": 1.7}]}, "structure": {"cell": {"a": 4.923, "b": 8.789, "c": 9.215}, "sites": [["Sb", "4a", 0.1171, 0.152, 0.3972], ["As", "4a", 0.1069, 0.5291, 0.7879], ["O", "4a", 0.0503, 0.5011, 0.9675], ["O", "4a", 0.0797, 0.8243, 0.0283], ["O", "4a", 0.1778, 0.6123, 0.2454], ["O", "4a", 0.1869, 0.0201, 0.8061], ["O", "4a", 0.2226, 0.706, 0.7494]], "relaxed_in": "r²SCAN", "starting_structure": "a calculated one from the Materials Project"}, "ground_state": {"method": "r²SCAN", "program": "our DFT code", "energy_above_hull_meV_per_atom": 0, "magnetic_order": "none"}, "notes_on_the_results": {"notes": ["VASP then ran DD-RSH-CAM on three of the defect's structures and on the perfect cell, with the atoms held. Those are the states that were stable in r²SCAN or might become so, with any other spin that lay lowest in PBEsol but that neither of the two could hold, and the hybrid hasn't tested any other charge. The valence-band top is the perfect cell's highest level, moved by r²SCAN's step from its k-point to the true top, and the gap of 6.3 eV is DD-RSH-CAM's by our DFT code. These values leave out spin–orbit coupling, which hardly changes the ground state's gap. DD-RSH-CAM's share of exact exchange falls from 100% at short range to 32% at long range, which is the inverse of the crystal's electronic permittivity, and is half way between at 0.4 Å.", "As the Fermi level rises through the gap, the defect's charge goes from +1 to 0. (+1/0) lies 4.60 eV above the valence-band top and 1.70 eV below the conduction-band bottom. No negative state was found to be stable in the gap (but no starting structure put a second electron into the first one's distortion).", "Counting from the valence-band top, the study from r²SCAN's energies, in HSE06's gap of 4.0 eV, has (+1/0) at 2.87 eV. That puts (+1/0) 1.10 eV below HSE06's conduction-band bottom. That study's energy at a charge of 0 isn't plain r²SCAN's, whose self-interaction tends to spread a carrier. The trapped electron's energy is taken from its orbital, as calculated in the same structure without that carrier. Not all of that study's levels are settled.", "At a charge of +1, it has 4 O at 1.76 Å, where As had 4 O at 1.69 Å. At a charge of 0, with one unpaired electron and 86% of the atoms' spin on one Mo, it has 4 O at 1.81 Å, where As had 4 O at 1.69 Å.", "At a charge of +1, DD-RSH-CAM leaves a force of 0.9 eV/Å, net of any in the perfect cell, on an atom, so that state might gain up to some tenths of an eV by relaxing. With self-interaction taken out, the study in r²SCAN traps an electron 1.10 eV from the conduction-band bottom, at a charge of 0. Methods can differ by half an eV or more on such a carrier, even on one structure.", "Where Mo has a partly filled d or f shell, its levels are less sure, since its structures and spins come from semilocal functionals, and a hybrid too can misplace such a shell. At a charge of −1 the extra electrons spread widely from each of the search's usual starting structures that settled in PBEsol, whose conduction band lies too low. So four distorted starting structures were relaxed again at a k-point where that band lies 0.69 eV higher. None gave a settled structure with those electrons localised in the gap. A DX centre isn't ruled out.", "The remaining notes are on the crystal's structure and ground state.", "Only estimates put some other structures of this formula higher, so one may still be lower. They rest partly on a stored DFT result in our DFT code's r²SCAN+rVV10, shifted by a fit to the scale of our DFT code's r²SCAN, and partly on a structure that a learned potential relaxed, and DFT didn't."]}, "run_times": {"this_property": ["Our DFT code, r²SCAN DFPT permittivity and Born charges with their ground state (28 atoms, 54 k-points, further k-points of its own for the field's response): 41 s on 16 vCPUs (AMD EPYC).", "Our DFT code, RPA@r²SCAN dielectric matrix at one q-point with its ground state (28 atoms, 2 k-points, 1,663 empty bands, 150 eV screening cutoff): 51 s on 16 vCPUs (AMD EPYC).", "Our DFT code, DD-RSH-CAM single point (28 atoms, 45 k-points): 4.1 min on 16 vCPUs (AMD EPYC).", "Our DFT code, DD-RSH-CAM's screened stand-in single point with band energies (28 atoms, 45 k-points, bands at 1 k-point): 4.3 min on 16 vCPUs (AMD EPYC).", "Our DFT code, r²SCAN single point (28 atoms, 24 k-points): 16 s on 4 vCPUs (AMD EPYC).", "Our DFT code, HSE06 single point with band energies (28 atoms, 45 k-points, bands at 1 k-point): 3.5 min on 16 vCPUs (AMD EPYC).", "Our DFT code, r²SCAN single point with band energies (28 atoms, 54 k-points, bands at 4 k-points): 37 s on 4 vCPUs (AMD EPYC).", "Our DFT code, r²SCAN DFPT Γ-point phonons, permittivity and Born charges with their ground state (28 atoms, 54 k-points, further k-points of its own for the field's response): 2.5 min on 16 vCPUs (AMD EPYC).", "pydefect, finite-size charge corrections, 19 runs: 2 to 3 s each on 4 vCPUs (AMD EPYC), summing to 51 s.", "Its runs, timed or not, include those on the perfect crystal, and the semilocal search for the defect's structures."]}}